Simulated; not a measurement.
{"formula": "Zr5AlSn2", "space_group": "I4/mcm", "property": "magnetic moments under pressure", "method": {"name": "r²SCAN, from cells of slightly less and more volume with the shape and atoms relaxed, at 0 K", "program": "dft", "known_error": "In our tests of r²SCAN on three strongly magnetic metals, the net moment's fall with pressure was within 12% of the measured one in two of them, but three times too small in YFe₂, and in 29 crystals whose d ln m/d ln V was 1 or more, another meta-GGA found no magnetic order in half, and typically differed by a factor of two in the rest."}, "notes": ["The values leave out spin–orbit coupling."], "caution": "The crystal's structure or ground state is in some doubt; see the notes after the results.", "values": {"log_moment_slope_with_log_volume": 19.1, "hydrostatic_bulk_modulus_GPa": 110}, "structure": {"cell": {"a": 11.233, "c": 5.538}, "sites": [["Zr", "4b", 0, 0.5, 0.25], ["Zr", "16k", 0.077, 0.2146, 0], ["Al", "4a", 0, 0, 0.25], ["Sn", "8h", 0.1637, 0.6637, 0]], "relaxed_in": "r²SCAN", "starting_structure": "a calculated one from the Materials Cloud three-dimensional crystals database, as copied in the data set Massive Atomic Diversity"}, "ground_state": {"method": "r²SCAN", "program": "dft", "energy_above_hull_meV_per_atom": 0, "magnetic_order": "ferromagnetic", "kind_of_order_is_decided_in_this_method": false}, "notes_on_the_results": {"notes": ["With 2% less and more volume (steps of 0.02 in ln V), and the shape and atoms relaxed, in the same magnetic order, the pressure changes by +2.29 and −2.11 GPa, which is a bulk modulus of 110 GPa. Each 1% of volume changes a by 0.28% and c by 0.43%.", "The integral of the spin density's size, which is 0.07 μB per atom, changes by −39.28% when squeezed and by +37.23% when stretched, so d ln m/d ln V is 19.13. The net moment changes by −0.178 and +0.166 μB per formula unit.", "The remaining notes are on the crystal's structure and ground state.", "The magnetic order is undecided, since the lowest states are too close to rank with confidence. DFT often gives a metal weak moments that the real one lacks, so this one's may not be real."]}, "run_times": {"this_property": ["r²SCAN relaxation in a fixed cell, 5 runs (16 atoms, 320 k-points, spin-polarised): from 39 s (1 step) to 2.5 min (3 steps) on 16 vCPUs, summing to 6.2 min."]}}